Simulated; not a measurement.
{"defect": "a vacancy of O", "passivant": "2 F", "place": "1.4 Å into the amorphous Al₂O₃ from interface 2, amorphous InGaZnO₄ over amorphous Al₂O₃", "stack": "amorphous Al₂O₃ on amorphous InGaZnO₄", "series": ["the passivants of one O vacancy (at O194, a vacancy of O) in a stack of amorphous Al₂O₃ on amorphous InGaZnO₄, by the passivant", "2 F at the O vacancy of amorphous Al₂O₃ in a stack of amorphous Al₂O₃ on amorphous InGaZnO₄, by its depth at interface 2, amorphous InGaZnO₄ over amorphous Al₂O₃"], "model": "The clean cell has 270 atoms and is 11.0 × 11.0 Å in the plane. It repeats 14 Å of amorphous InGaZnO₄ and 11 Å of amorphous Al₂O₃, with no vacuum. The periodic stack has 14 Å of amorphous InGaZnO₄ and 11 Å of amorphous Al₂O₃, with two abrupt interfaces and no hydrogen. Both glasses were melted and quenched together, with walls to keep their cations from mixing, on the learned potential NEP89, and then annealed on the learned potential PET-MAD, while a restraint kept the layers from polarising along the normal. This one was chosen from 8 that r²SCAN relaxed, by their energies, gaps, built-in fields and odd coordinations. r²SCAN aged it by keeping whichever of 630 local disturbances lowered it, and relaxed its atoms and its period at a fixed area. The disorder of so small a cell leaves a built-in field of about 0.4 V/nm in the amorphous InGaZnO₄, in r²SCAN. It is one model of many possible local structures.", "method": "Plane-wave PAW DFT in our DFT code, with waves that fade out about a cutoff of 510 eV and end at 561, the one k-point (¼, ¼, ¼) and 0.01 eV of Gaussian smearing. The meta-GGA r²SCAN and the screened hybrid HSE06 each relaxed all the atoms, at a fixed lattice. The learned potential PET-MAD, which knows no charge, relaxed 88 starts of the bare defect and 60 with the passivant, and proposed their forms. Rough neutral single points, and then the relaxed states' orbitals, suggested which charges could be stable with the Fermi level between about -0.1 and 4.2 eV on HSE06's scale below. No charge past ±4 was tried, nor past ±2 in a cell that differs from the clean one only by an O atom or an added H. r²SCAN relaxed the likeliest forms, and any that were built by rule, with the charge +2, +1 or 0 when bare and 0 with the passivant. In each charge that the bare defect or the passivated one held, it also relaxed any new form among the lowest two that another learned potential found from those forms and 32 or more distortions. For the bare and the passivated defect that search had two rounds, whose starts and forms are counted together, repeats included. The second had more and other distortions, and handed up to twice as many forms to r²SCAN. HSE06 relaxed the lowest of them, and further starts. Each charge's lowest state was then solved again with a free spin and a search for lower electronic states. A charge counts only if it stays at the defect, and its periodic images are removed by this study's own solution of Komsa and Pasquarello's model for layered dielectrics. The single points are only of the charges that HSE06 holds. So small a cell can't show a shallow level. A layer's band edges are calculated apart, in the same functional on a k-mesh, and lined up by the potential at its inner atoms. They are the bulk material's, and lack a thin layer's confinement, though a monolayer's are those of the lone sheet. A crystal's have r²SCAN's shift from spin–orbit coupling, which nothing else has, and a glass's lie in the tails of its bands. No energy has vibrations or temperature.", "known_errors": "Against 10 measured activation energies of H₂'s reaction with dangling bonds and of the H's loss, with zero-point terms, HSE06 was 0.35 eV off on average (16% of their size). That missed our marks, but beat predicting no change between like cases. The others' mean misses were: HISS 0.36 eV (17%), r²SCAN 0.39 eV (18%). At the Si and Ge of a channel, its barriers counted from H₂ in the gas were on average 0.33 eV too low (21%), and its energies to free an H atom 0.48 eV too high (18%). Some of the measured barriers count from H₂ dissolved in the oxide, which could move that first error by 0.1 eV (6%) either way. Those are all in Si, SiGe, SiC or SiO₂, and no other material's, passivant's or step's energy was checked. r²SCAN's anharmonic X–H stretches were on average 2.6% from 12 measured ones, some of them on free surfaces. That failed our check, as it did no better between like cases than predicting no change. Against 10 measured levels of dangling bonds at Si and SiC under SiO₂, HSE06 was 0.58 eV off on average (28% of the gap). That failed our check, as it did no better between like cases than predicting no change. On Si its +1/0 levels were on average 0.31 eV too low (28%), and its 0/−1 levels 0.13 eV too high (12%). On SiC those of a C adatom over a second-layer C, which may not be the measured centre, were 2.01 eV too high (62%). Against 46 measured levels of main-group defects in bulk crystals, placed in the middle of such stacks' channels, HSE06 gave a value for 43, and was 0.13 eV off on average (7% of the gap). That missed our marks, but beat predicting no change between like cases. Against 24 measured levels of transition metals placed likewise, HSE06 was 0.18 eV off on average (13% of the gap). That passed our check. Against 9 measured levels in insulators, which are less surely assigned, HSE06 gave a value for 7, and was 0.54 eV off on average (8% of the insulator's calculated gap), mostly too low. That missed our marks, but beat predicting no change between like cases. Against 36 measured valence offsets at insulators, HSE06 was 0.73 eV off on average (36% of their size), mostly too low. That missed our marks, but beat predicting no change between like cases. HSE06's isotropic hyperfine couplings were a median of 22% from 9 measured ones. That missed our marks, but beat predicting no change between like cases. This stack's HSE06 barrier for holes from amorphous InGaZnO₄ into amorphous Al₂O₃, as a mean over its interfaces, is 1.21 eV (127%) under one laboratory's measurement, and has the opposite sign, so which side's band edge is the higher is probably wrong here. A 4×4 k-mesh moved r²SCAN's formation energies of seven defects by up to 0.03 eV (about 1%) in a stack on Si that is 12 Å wide, and a Si vacancy's by 0.18 eV (about 5%) in one of 11 Å. The search for forms had one round unless the method says two, and it can miss a lower one, above all in a glass. After one round, a harder search put some charge over 0.1 eV lower in r²SCAN in 18 of 70 random defects, by 0.55 eV on average (19% of those formation energies) and up to 1.3. After two, a third round did so in 8 of 50 others, by 0.47 eV on average (23% of those formation energies) and up to 1.0. A state with fewer than two unpaired electrons had our DFT code's light search for lower electronic states, and its standard one lowered none of 180 such states. In 139 defects, VASP's r²SCAN levels on the same structures differed by 0.02 eV on average (0.8% of the first layer's HSE06 gap). In 73 cases drawn at random, a wider search from another seed found a passivated form over 0.1 eV lower in r²SCAN for 21, by up to 3.44 eV (74% of its binding energy). In 69 cases, VASP's r²SCAN binding energy on the same structures differed by 0.03 eV on average (0.5%).", "notes": ["The lone interstitial: In HSE06's charge −1 it brings the new bonds In21–O72, In39–O117, Al150–F271, Al154–O199, Al162–O239 and Al183–F271.", "In HSE06 the valence band of amorphous Al₂O₃ reaches into the gap of amorphous InGaZnO₄, to 0.18 eV, so a level or a Fermi level under that lies in that band.", "Bare: In r²SCAN charge +2 lies 1.99 eV lower, by its relaxation alone, once the defect has moved to a site nearby, which isn't counted here.", "Bare: No vacancy was annealed. An ionic glass can close up around an ionised one, so charge +2 may reach lower forms, which would raise its levels. In two bulk cells of amorphous IGZO, anneals gained 0.5 to 0.9 eV, though much of that may have been the glass's own ageing.", "Bare: The defect may have further levels in its own layer's wider gap, since a charge whose orbital lies in the bands of amorphous InGaZnO₄ can't be kept on it here.", "Bare: At a level outside the gap of amorphous InGaZnO₄, one of the two charges would in time give its carrier to those bands. It stays at the defect here, since this thin cell's gap is wider or its own atoms hold it.", "With the passivant: No other charge was run, as no form had an orbital at the defect that could take one in that range. This cell can't show a shallow level.", "With the passivant: The defect may have further levels in its own layer's wider gap, since a charge whose orbital lies in the bands of amorphous InGaZnO₄ can't be kept on it here.", "Bare: In a separate study of the same states, a cell of twice the area moved HSE06's level +2/+1 by -0.28 eV (11% of the gap). So the levels aren't converged to better than that."], "conventions": "Edges, levels and orbitals count from each functional's own valence edge of amorphous InGaZnO₄, where that layer comes nearest to the bare defect, though a lone interstitial inside that layer counts from the edge at its own place. A built-in field makes that edge vary with depth, which moves any energy that changes the charge. A binding energy is what it takes to remove the passivant, and a reaction energy is negative where passivation gives energy off. An energy at an edge or at mid-gap has the Fermi level there in amorphous InGaZnO₄, and each defect in its lowest held charge. Atoms keep their numbers in the clean stack, added ones follow those, and z runs across the layers. Each near atom is at its periodic image nearest the defect, so a bond may cross the cell's edge. An IAO charge is an atom's charge in our DFT code's intrinsic atomic orbitals.", "band_edges_eV": {"HSE06": {"amorphous InGaZnO₄": {"valence": 0.0, "conduction": 2.62}, "amorphous Al₂O₃": {"valence": 0.18, "conduction": 5.62}}, "HISS": {"amorphous InGaZnO₄": {"valence": 0.0, "conduction": 3.55}, "amorphous Al₂O₃": {"valence": 0.12, "conduction": 6.62}}, "TASK": {"amorphous InGaZnO₄": {"valence": 0.0, "conduction": 2.47}, "amorphous Al₂O₃": {"valence": 0.08, "conduction": 6.2}}, "r²SCAN": {"amorphous InGaZnO₄": {"valence": 0.0, "conduction": 1.51}, "amorphous Al₂O₃": {"valence": 0.15, "conduction": 4.53}}}, "binding_energy_eV": {"against 2 free F atoms": {"with both in charge 0": {"HSE06": 11.35, "HISS": 11.79, "r²SCAN": 11.98}, "at the valence edge": {"HSE06": 4.22, "HISS": 3.35, "r²SCAN": 6.71}, "at mid-gap": {"HSE06": 6.84, "HISS": 6.91, "r²SCAN": 8.22}, "at the conduction edge": {"HSE06": 9.46, "HISS": 10.46, "r²SCAN": 9.73}}}, "reaction_energy_at_mid-gap_eV": {"exchanging atoms with F₂ molecules": {"HSE06": -5.29, "HISS": -5.61, "r²SCAN": -6.51}}, "effect on the gap of amorphous InGaZnO₄": {"bare, it has the charge +2 across the gap, as a fixed charge or an ionised donor; with the passivant, it is neutral across the gap": ["HSE06", "HISS", "r²SCAN"]}, "lowest_held_charges_as_the_Fermi_level_rises_through_that_gap": {"bare": {"HSE06": ["+2"], "HISS": ["+2"], "TASK": ["+2"], "r²SCAN": ["+2"]}, "passivated": {"HSE06": ["0"], "HISS": ["0"], "r²SCAN": ["0"]}}, "charge_transition_levels_eV": {"bare": {"+2/0": {"HSE06": 3.57, "HISS": 4.22, "TASK": 2.77, "r²SCAN": 2.63}, "+1/0, which are never the lowest together in HSE06": {"HSE06": 2.61, "HISS": 3.3, "TASK": 1.7, "r²SCAN": 1.73}}, "passivated": "No deep level was found."}, "agreement_of_the_functionals": {"spread_of_the_binding_energy_at_mid-gap": "1.38 eV, or 20% of HSE06's binding energy", "all_give_the_reaction_with_the_elements_one_sign": true, "all_give_one_effect_on_the_gap": true}, "bare_at_mid-gap_in_HSE06": [{"charge": "+2", "net_spin_moment_mu_B": 0, "atoms": [{"atom": "Al177", "bonds_angstrom": {"O222": 1.748, "O267": 1.789, "O214": 1.912, "O197": 1.945, "O207": 2.026}, "iao_charge": 1.33, "iao_charge_in_the_clean_stack": 1.36}, {"atom": "Al181", "bonds_angstrom": {"O135": 1.706, "O114": 1.732, "O208": 1.765, "O73": 1.836}, "bond_angles_degrees": [85.3, 96.8, 98.8, 112.4, 115.5, 144.6], "iao_charge": 1.33, "iao_charge_in_the_clean_stack": 1.31}, {"atom": "Al160", "bonds_angstrom": {"O73": 1.735, "O89": 1.753, "O244": 1.762, "O255": 1.889}, "bond_angles_degrees": [98.6, 106.9, 106.9, 107.1, 115.5, 122.2], "iao_charge": 1.37, "iao_charge_in_the_clean_stack": 1.34}, {"atom": "Ga9", "bonds_angstrom": {"O128": 1.818, "O93": 1.826, "O92": 1.872, "O96": 2.08}, "bond_angles_degrees": [78.9, 102.4, 102.5, 110.1, 112.1, 146.9], "iao_charge": 1.07, "iao_charge_in_the_clean_stack": 1.07}, {"atom": "O89", "bonds_angstrom": {"Al160": 1.753, "Ga5": 1.976, "Al143": 1.987}, "bond_angles_degrees": [102.8, 120.6, 125.2], "iao_charge": -0.84, "iao_charge_in_the_clean_stack": -0.79}, {"atom": "O97", "bonds_angstrom": {"Al170": 1.766, "Al165": 1.814, "Al187": 1.825}, "bond_angles_degrees": [99.3, 112.4, 123.9], "iao_charge": -0.9, "iao_charge_in_the_clean_stack": -0.84}, {"atom": "Zn46", "bonds_angstrom": {"O65": 1.944, "O114": 1.96, "O136": 2.166, "O77": 2.236}, "bond_angles_degrees": [82.3, 83.9, 92.5, 113.7, 138.7, 159.2], "iao_charge": 1.54, "iao_charge_in_the_clean_stack": 1.54}, {"atom": "O92", "bonds_angstrom": {"Al187": 1.773, "Ga9": 1.872, "Al143": 1.885}, "bond_angles_degrees": [97.5, 113.7, 133.4], "iao_charge": -0.87, "iao_charge_in_the_clean_stack": -0.93}], "distances_across_the_defect_angstrom": {"Al181–Al160": 3.26, "Al177–Al181": 4.35, "Al177–Al160": 4.79}, "new_bonds_angstrom": {"Ga9–O96": 2.08, "Zn46–O77": 2.24, "O73–Al181": 1.84, "O86–Al185": 2.26, "Al160–O255": 1.89, "Al162–O239": 1.96, "Al177–O197": 1.95, "Al177–O207": 2.03}, "broken_bonds_angstrom": {"Ga9–O89": 2.8, "Ga9–O97": 2.73, "Zn46–O92": 2.91, "Al161–O255": 2.85}, "largest_move_of_a_host_atom_angstrom": {"within 5 Å": 1.06, "beyond": 0.76}, "included_correction_for_periodic_images_eV": 0.22}], "passivated_in_HSE06": [{"charge": "0", "net_spin_moment_mu_B": 0, "atoms": [{"atom": "F271", "bonds_angstrom": {"Al160": 1.808, "Al181": 1.873}, "bond_angles_degrees": [115.0], "iao_charge": -0.48}, {"atom": "F272", "bonds_angstrom": {"Al181": 1.807, "In28": 2.295}, "bond_angles_degrees": [95.1], "iao_charge": -0.56}, {"atom": "Al177", "bonds_angstrom": {"O222": 1.723, "O267": 1.766, "O214": 1.787, "O197": 1.923}, "bond_angles_degrees": [86.9, 87.8, 103.0, 111.8, 121.3, 135.8], "iao_charge": 1.35, "iao_charge_in_the_clean_stack": 1.36}, {"atom": "Al181", "bonds_angstrom": {"O114": 1.787, "O135": 1.794, "F272": 1.807, "O208": 1.835, "F271": 1.873}, "iao_charge": 1.35, "iao_charge_in_the_clean_stack": 1.31}, {"atom": "Al160", "bonds_angstrom": {"O73": 1.744, "O244": 1.77, "O89": 1.787, "F271": 1.808}, "bond_angles_degrees": [98.5, 101.0, 102.7, 108.1, 116.6, 130.6], "iao_charge": 1.41, "iao_charge_in_the_clean_stack": 1.34}, {"atom": "O82", "bonds_angstrom": {"Al172": 1.888, "Al153": 1.974, "Al171": 2.015, "Al176": 2.069}, "bond_angles_degrees": [87.3, 91.2, 91.7, 94.2, 96.8, 176.5], "iao_charge": -0.87, "iao_charge_in_the_clean_stack": -0.87}, {"atom": "Al149", "bonds_angstrom": {"O105": 1.731, "O204": 1.754, "O130": 1.767, "O134": 1.785}, "bond_angles_degrees": [90.6, 100.0, 108.2, 115.4, 119.3, 121.9], "iao_charge": 1.31, "iao_charge_in_the_clean_stack": 1.29}, {"atom": "Al151", "bonds_angstrom": {"O217": 1.795, "O236": 1.808, "O139": 1.874, "O125": 1.952, "O73": 1.955}, "iao_charge": 1.31, "iao_charge_in_the_clean_stack": 1.32}], "distances_across_the_defect_angstrom": {"Al181–Al160": 3.1, "Al177–Al160": 3.94, "Al177–Al181": 3.96}, "new_bonds_angstrom": {"In28–F272": 2.29, "O73–Al151": 1.96, "O82–Al176": 2.07, "Al160–F271": 1.81, "Al177–O197": 1.92, "Al181–F271": 1.87, "Al181–F272": 1.81}, "broken_bonds_angstrom": {"O82–Al149": 2.68, "Al151–O233": 2.56}, "largest_move_of_a_host_atom_angstrom": {"within 5 Å": 0.74, "beyond": 0.34}, "included_correction_for_periodic_images_eV": -0.01, "near_atoms_angstrom": {"F271": [-0.01, -0.19, -0.9], "Al181": [-0.9, 0.93, 0.31], "F272": [-0.11, 0.41, 1.85], "O135": [-2.15, -0.33, 0.6], "O114": [0.19, 2.34, 0.42], "Al160": [-0.99, -1.58, -1.52], "O214": [2.8, 0.29, 0.1], "O89": [-0.89, -2.71, -0.14], "O208": [-2.07, 1.82, -0.8], "In28": [1.8, 1.64, 1.52], "O93": [1.49, -2.1, 1.51], "Al177": [2.48, 0.28, -1.66], "Ga5": [-1.89, -2.08, 1.49], "O267": [1.59, 1.72, -2.17], "O73": [-2.35, -0.68, -2.15], "O222": [2.43, -1.4, -2.04], "O76": [2.27, 0.11, 2.99], "Zn48": [0.92, -1.53, 3.33], "O244": [-0.29, -2.52, -2.84], "O121": [-1.15, -1.77, 3.25], "O236": [-1.24, 1.38, -3.63], "Al151": [-2.5, 0.12, -3.93], "O197": [4.1, 1.31, -1.86], "In34": [-1.44, -0.01, 4.72], "O139": [-3.87, 1.05, -3.06], "O217": [-1.45, -1.06, -4.79], "O125": [-3.93, -0.62, -5.03], "Al176": [4.65, -3.06, -6.65], "Al171": [2.39, -3.82, -8.46], "O82": [4.26, -3.11, -8.68], "Al153": [-4.95, -2.31, -8.94], "O134": [2.04, -3.51, -10.3], "Al172": [4.94, -4.84, -9.0], "Al149": [3.55, -3.39, -11.25], "O105": [4.15, -1.79, -11.5], "O204": [4.6, -4.71, -10.77], "O130": [3.49, -3.66, 12.64]}}], "higher_forms_with_the_passivant": {"charge 0": {"HSE06": [{"eV_higher": 0.04, "net_spin_moment_mu_B": 0, "new_bonds_angstrom": {"In32–F272": 2.35, "O73–Al151": 1.93, "O82–Al176": 2.08, "O86–Al185": 2.27, "O135–Al160": 1.93, "O139–Al141": 2.05, "Al160–F271": 1.8, "Al170–O222": 2.02, "Al177–F271": 1.86, "Al181–F272": 1.7, "Al187–O249": 1.91}, "broken_bonds_angstrom": {"In32–O135": 3.22, "O82–Al149": 2.71, "O97–Al187": 2.58, "Al151–O233": 2.61, "Al165–O222": 2.79}}], "r²SCAN": [{"eV_higher": 0.04, "net_spin_moment_mu_B": 0, "new_bonds_angstrom": {"In32–F272": 2.39, "Zn46–O77": 2.28, "O73–Al151": 1.94, "O82–Al176": 2.1, "O135–Al160": 1.95, "O139–Al141": 2.07, "Al160–F271": 1.81, "Al170–O222": 2.03, "Al177–F271": 1.84, "Al181–F272": 1.7, "Al187–O249": 1.92}, "broken_bonds_angstrom": {"In32–O135": 3.16, "O82–Al149": 2.69, "O97–Al187": 2.58, "Al151–O233": 2.59, "Al165–O222": 2.77}}, {"eV_higher": 0.09, "net_spin_moment_mu_B": 0, "new_bonds_angstrom": {"Zn46–O77": 2.22, "O73–Al151": 1.99, "O82–Al176": 2.11, "Al160–F271": 1.8, "Al177–F271": 1.84, "Al181–F272": 1.75}, "broken_bonds_angstrom": {"O82–Al149": 2.67, "Al151–O233": 2.53}}, {"eV_higher": 0.12, "net_spin_moment_mu_B": 0, "new_bonds_angstrom": {"Zn46–O77": 2.12, "Zn46–O128": 2.19, "Al160–F271": 1.78, "Al170–O222": 2.03, "Al177–F271": 1.88, "Al177–F272": 1.9, "Al181–F272": 1.78, "Al187–O249": 1.89}, "broken_bonds_angstrom": {"Zn46–O136": 2.95, "O89–Al143": 2.72, "O97–Al187": 2.67, "Al165–O222": 2.93}}, {"eV_higher": 0.19, "net_spin_moment_mu_B": 0, "new_bonds_angstrom": {"Al160–F272": 1.8, "Al170–O222": 2.03, "Al177–F271": 1.9, "Al177–F272": 1.89, "Al181–F271": 1.77}, "broken_bonds_angstrom": {"O89–Al143": 2.51, "Al165–O222": 2.79}}, {"eV_higher": 0.23, "net_spin_moment_mu_B": 0, "new_bonds_angstrom": {"O73–Al181": 2.13, "Al160–F271": 1.83, "Al170–O222": 2.05, "Al177–F271": 1.88, "Al177–F272": 1.92, "Al181–F272": 1.83}, "broken_bonds_angstrom": {"Al165–O222": 2.73}}, {"eV_higher": 0.43, "net_spin_moment_mu_B": 0, "new_bonds_angstrom": {"Ga9–O96": 2.1, "In28–F272": 2.24, "Zn46–O77": 2.15, "Zn46–O128": 2.1, "Al160–F271": 1.77, "Al170–O222": 2.07, "Al177–O197": 2.24, "Al177–F271": 1.92, "Al181–F272": 1.77}, "broken_bonds_angstrom": {"Ga5–O96": 2.43, "Ga9–O97": 2.64, "Zn46–O136": 2.95, "O89–Al143": 2.75, "Al165–O222": 2.77}}]}}, "binding_energy_in_a_second_code_eV": {"about": "r²SCAN single points on the same structures, against 2 free F atoms, with both cells in charge 0 and no correction for their images.", "VASP 6.6.1": 11.98, "our DFT code": 11.97}, "run_times": ["r²SCAN relaxation in our DFT code, 39 runs (269 to 271 atoms): 71 to 623 s each on 16 vCPUs (AMD EPYC, Intel Xeon).", "search of the defect's forms with the learned potential PET-MAD, 6 runs (269 to 271 atoms): 228 to 1,371 s each on 16 vCPUs (AMD EPYC, Intel Xeon).", "r²SCAN single point with a search for lower states in our DFT code, 6 runs (269 to 271 atoms): 120 to 172 s each on 16 vCPUs (AMD EPYC).", "r²SCAN rough single points on the proposed forms in our DFT code, 18 runs (269 to 271 atoms): 44 to 293 s each on 16 vCPUs (AMD EPYC, AMD EPYC 9755, Intel Xeon).", "relaxations with a learned potential, and not DFT, 10 runs (269 to 271 atoms): 10 to 23 s each on one shared H100.", "HSE06 relaxation in our DFT code (270 atoms): 19 s on one H200.", "HSE06 single point with a search for lower states in our DFT code, 3 runs (269 to 270 atoms): 35 to 38 s each on one H200.", "HSE06 relaxation in our DFT code, 5 runs (269 to 271 atoms): 316 to 675 s each on 16 vCPUs (AMD EPYC, Intel Xeon).", "HSE06 relaxation in our DFT code (269 atoms): 577 s on 32 vCPUs (AMD EPYC).", "HSE06 single point with a search for lower states in our DFT code (269 atoms): 45 s on one H100.", "HISS single point with a search for lower states in our DFT code, 2 runs (269 atoms): 64 s each on one H200.", "HISS single point with a search for lower states in our DFT code, 2 runs (269 to 270 atoms): 58 to 63 s each on one H100.", "TASK single point with a search for lower states in our DFT code, 4 runs (269 to 270 atoms): 127 to 240 s each on 16 vCPUs (AMD EPYC).", "HSE06 single point with a search for lower states in our DFT code, 2 runs (271 atoms): 622 to 950 s each on 32 vCPUs (AMD EPYC).", "HISS single point with a search for lower states in our DFT code (271 atoms): 1,155 s on 32 vCPUs (Intel Xeon)."]}